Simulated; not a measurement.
{"material": "amorphous SiO₂/largely crystalline HfO₂ with an oxide layer of 75% Be and 25% Ta", "family": "dipole layers between amorphous silica and largely crystalline hafnia", "design": {"dopant": "Be", "codopant": "Ta", "share": 25}, "added_cations_1e14_per_cm2": {"Be": 5.44, "Ta": 1.81}, "method": "Learned potentials made this structure. NEP89 quenched the two films, and PET-MAD relaxed them, and then, with every mass set to 25 u, melted the middle of the stack at 5000 K, held it at 3200 K for 4.5 ps, cooled it to 1400 K in 9 ps and then to 100 K, and relaxed it. r²SCAN at 500 eV (PAW, Γ point, dipole correction) then relaxed it for up to 12 steps, towards 0.12 eV/Å. Atoms tagged 0 stayed where the potentials put them, and those tagged 2 moved as one body. The undoped stacks' and crystalline oxides' values were calculated beforehand in the DFT code, with the same PAW files. A threshold shift is the vacuum step of a blank, which is the same stack with a layer of HfO₂, less this stack's.", "check_against_measurements": "This method missed its check: for six elements, differences between mean shifts were 0.32 V off, where 0.25 was allowed and predicting no change gives 0.44. That supports a large change's direction, and not its size. The other quantities are unchecked. No measured shift was compared for Be.", "limits": "There is no silicon channel, gate metal or fixed charge, and the layer was put at the interface by hand. The potentials have no explicit long-range electrostatics. PET-MAD's energies favour large dipoles more than r²SCAN's do, so it probably exaggerates differences between layers. The slab's free faces can set its gap. The melt's height is fixed by an assumed volume for each oxide, which the added thickness mostly repeats.", "note": "This is one small glass. Its step scatters from glass to glass by 0.6 to 1.2 V, depending on the layer, so only the mean of many is a prediction. A state's shares are as the DFT code divides it among the atoms, and another division would give other shares.", "zero_of_the_shifts": "The blank only adds HfO₂ to HfO₂, which should shift nothing, yet its vacuum step lies 0.26 ± 0.05 V from that of the stack with no layer, for an unknown cause. So the zero of these shifts is unsure by about that much, and those from the blank were mostly more negative than the measured ones.", "threshold_shift_of_all_cells_V": {"mean": 0.172, "standard_error": 0.075, "cells": 128, "mean_from_the_stack_with_no_layer": 0.437}, "r2SCAN": {"vacuum_step_hafnia_less_silica_eV": -1.32, "slab_gap_eV": 3.819, "highest_filled_state_shares": {"O": 0.95, "Si": 0.02, "Hf": 0.01, "Ta": 0.0, "Be": 0.02}, "lowest_empty_state_shares": {"O": 0.34, "Si": 0.0, "Hf": 0.1, "Ta": 0.55, "Be": 0.0}, "threshold_shift_V": 0.553, "largest_force_left_eV_per_angstrom": 0.061, "dopants": {"Be": {"effective_coordination_number": 3.0, "oxygen_bond_angstrom": 1.569, "share_of_its_oxygens_on_Si": 0.38, "share_of_its_oxygens_on_Hf": 0.69}, "Ta": {"effective_coordination_number": 6.24, "oxygen_bond_angstrom": 2.008, "share_of_its_oxygens_on_Si": 0.23, "share_of_its_oxygens_on_Hf": 0.69}}, "Si_O_Si_bridges": 43, "oxygens_on_one_Si": 10, "O_O_bonds": 0}, "structure_from_the_learned_potentials": {"cell_angstrom": [10.5, 10.5, 28.0], "elements": "O Si Si O O Si Si O O Si O O O O O O Si Si O O O O O Si O O O O O Si O O Si Si Si O O O O O Si O Si O O Si O Si O O O O O O Si Si Si O Si O Si O O O O O Si Si Si O O O O O Hf O O O O O Hf O Hf O Hf O O O O Hf O O O O O Hf O Hf Hf O Hf O O Hf Hf O O O O Hf O O Hf O O Hf Hf O Hf Hf O Hf Hf O O O Hf O O O O Hf O Hf O O Hf Hf O O O O O O Ta Ta Be Be O O O O O O O O O Be Be Be O Be O", "tags": "1000100101101101111100110000111110100111001011001001100111001011001001112222122121212212112222211222212112121122122112121111112121122112221111111111111111111111111", "positions_angstrom": [[0.582, 2.788, 10.477], [0.858, 0.258, 6.52], [0.683, 7.931, 6.172], [0.767, 7.976, 7.803], [6.658, 2.174, 12.903], [5.648, 7.048, 6.427], [1.409, 3.101, 6.585], [9.778, 6.086, 13.583], [6.904, 7.275, 5.375], [3.34, 2.619, 11.88], [9.801, 8.954, 12.69], [8.52, 2.298, 8.048], [4.489, 1.5, 11.618], [6.528, 10.285, 11.902], [2.857, 6.079, 7.892], [3.344, 10.45, 13.971], [0.439, 6.354, 14.684], [6.086, 1.343, 11.645], [0.893, 6.648, 17.482], [1.564, 9.994, 11.927], [10.346, 3.455, 6.327], [1.143, 9.414, 5.638], [3.847, 3.866, 12.748], [10.489, 9.985, 11.587], [4.306, 6.373, 5.771], [8.108, 4.556, 6.826], [7.948, 8.412, 7.459], [8.141, 2.042, 5.575], [7.574, 7.91, 11.439], [7.651, 2.622, 9.423], [8.615, 2.964, 10.639], [1.957, 8.113, 9.709], [4.612, 6.688, 11.502], [8.178, 8.204, 5.839], [6.297, 8.977, 11.02], [1.36, 10.481, 8.043], [1.685, 6.778, 5.644], [3.022, 3.24, 10.403], [6.456, 9.324, 9.463], [0.713, 0.026, 14.287], [8.206, 0.493, 6.128], [6.148, 6.028, 7.575], [9.892, 2.522, 11.489], [6.993, 0.261, 7.223], [0.077, 7.911, 15.223], [1.973, 0.356, 13.29], [1.627, 2.932, 8.172], [8.802, 3.104, 6.651], [10.288, 9.555, 10.013], [5.395, 8.51, 7.156], [6.852, 3.969, 9.077], [9.787, 0.934, 11.804], [3.426, 6.235, 10.537], [9.749, 0.4, 6.642], [2.838, 5.842, 6.298], [1.652, 3.626, 9.648], [7.5, 6.275, 10.82], [5.929, 5.997, 10.825], [6.639, 9.308, 7.892], [1.596, 1.596, 5.952], [8.944, 4.75, 13.196], [2.412, 4.269, 6.012], [4.898, 8.294, 11.331], [6.606, 1.595, 10.1], [9.667, 7.594, 5.649], [8.064, 9.692, 5.133], [2.327, 6.516, 9.4], [0.899, 9.18, 8.894], [7.376, 5.182, 8.143], [8.105, 6.138, 9.305], [2.11, 1.883, 12.674], [1.293, 5.233, 9.642], [4.666, 6.592, 21.055], [4.336, 8.341, 22.866], [3.187, 10.091, 22.44], [7.145, 4.842, 22.82], [5.15, 4.088, 15.147], [9.589, 8.344, 22.863], [7.188, 10.095, 20.86], [5.862, 10.131, 17.59], [0.524, 1.342, 21.334], [8.202, 5.334, 11.876], [5.78, 4.841, 21.342], [8.686, 8.287, 19.013], [3.19, 3.091, 22.438], [1.893, 4.847, 22.816], [0.187, 5.011, 15.661], [7.193, 6.586, 20.858], [3.594, 3.023, 17.297], [7.401, 9.853, 18.836], [4.664, 3.092, 21.047], [4.662, 10.094, 21.056], [9.915, 6.595, 21.05], [1.891, 1.342, 22.806], [9.588, 4.847, 22.867], [2.011, 10.222, 18.603], [0.874, 8.48, 19.186], [8.444, 6.592, 22.443], [5.778, 1.344, 21.345], [9.586, 1.337, 22.862], [8.442, 3.093, 22.448], [8.438, 1.245, 18.669], [1.938, 3.096, 20.854], [9.558, 1.291, 17.001], [2.079, 3.01, 18.705], [7.194, 3.092, 20.862], [3.312, 1.261, 19.037], [9.914, 3.096, 21.058], [0.801, 1.403, 19.175], [6.68, 2.772, 14.795], [9.908, 10.092, 21.045], [7.147, 8.341, 22.812], [6.849, 9.922, 15.566], [1.938, 10.089, 20.853], [1.942, 6.591, 20.854], [9.994, 4.907, 17.642], [7.352, 6.6, 18.727], [4.333, 1.346, 22.866], [4.834, 4.699, 17.223], [3.19, 6.591, 22.441], [2.39, 3.769, 14.957], [4.795, 1.433, 17.628], [2.348, 6.834, 18.78], [6.093, 6.382, 17.149], [0.764, 4.642, 19.193], [6.019, 4.65, 19.113], [0.529, 4.846, 21.339], [3.958, 6.116, 15.951], [1.895, 8.344, 22.81], [5.393, 1.005, 15.415], [8.843, 6.542, 17.255], [8.442, 10.091, 22.442], [7.144, 1.346, 22.821], [10.062, 8.257, 17.46], [6.16, 8.242, 19.286], [4.335, 4.837, 22.861], [0.528, 8.345, 21.335], [5.776, 8.343, 21.342], [8.417, 9.655, 16.908], [3.317, 5.131, 18.565], [8.469, 4.798, 19.125], [6.051, 1.601, 19.265], [0.44, 10.188, 17.247], [5.204, 8.603, 15.878], [3.539, 5.053, 14.243], [7.428, 3.13, 18.762], [4.415, 9.204, 17.163], [0.05, 9.151, 14.181], [6.261, 3.01, 17.169], [7.961, 4.224, 14.352], [3.374, 8.48, 18.24], [8.79, 3.243, 17.314], [8.068, 1.309, 15.573], [0.751, 2.914, 17.003], [9.907, 3.49, 12.786], [4.434, 6.37, 13.052], [1.921, 6.231, 14.094], [8.312, 8.52, 12.872], [3.959, 0.261, 15.262], [5.154, 7.109, 16.12], [7.58, 8.899, 14.117], [1.148, 3.756, 15.728], [3.447, 0.013, 16.78]]}, "structure_after_r2SCAN": {"cell_angstrom": [10.5, 10.5, 28.0], "elements": "O Si Si O O Si Si O O Si O O O O O O Si Si O O O O O Si O O O O O Si O O Si Si Si O O O O O Si O Si O O Si O Si O O O O O O Si Si Si O Si O Si O O O O O Si Si Si O O O O O Hf O O O O O Hf O Hf O Hf O O O O Hf O O O O O Hf O Hf Hf O Hf O O Hf Hf O O O O Hf O O Hf O O Hf Hf O Hf Hf O Hf Hf O O O Hf O O O O Hf O Hf O O Hf Hf O O O O O O Ta Ta Be Be O O O O O O O O O Be Be Be O Be O", "tags": "1000100101101101111100110000111110100111001011001001100111001011001001112222122121212212112222211222212112121122122112121111112121122112221111111111111111111111111", "positions_angstrom": [[0.695, 2.721, 10.468], [0.858, 0.258, 6.52], [0.683, 7.931, 6.172], [0.767, 7.976, 7.803], [6.89, 2.246, 12.787], [5.648, 7.048, 6.427], [1.409, 3.101, 6.585], [10.081, 6.145, 13.394], [6.904, 7.275, 5.375], [3.521, 2.674, 11.822], [10.032, 8.966, 12.616], [8.52, 2.298, 8.048], [4.64, 1.521, 11.592], [6.663, 10.306, 11.925], [2.857, 6.079, 7.892], [3.508, 10.472, 13.875], [0.762, 6.372, 14.493], [6.233, 1.358, 11.62], [1.332, 6.639, 17.253], [1.692, 10.161, 11.826], [10.346, 3.455, 6.327], [1.143, 9.414, 5.638], [4.128, 3.934, 12.599], [10.607, 10.077, 11.545], [4.306, 6.373, 5.771], [8.108, 4.556, 6.826], [7.948, 8.412, 7.459], [8.141, 2.042, 5.575], [7.729, 7.948, 11.366], [7.706, 2.655, 9.418], [8.715, 3.049, 10.582], [1.944, 8.101, 9.719], [4.758, 6.743, 11.418], [8.178, 8.204, 5.839], [6.426, 9.014, 11.019], [1.36, 10.481, 8.043], [1.685, 6.778, 5.644], [3.131, 3.239, 10.343], [6.522, 9.359, 9.463], [0.873, 0.098, 14.216], [8.206, 0.493, 6.128], [6.148, 6.028, 7.575], [9.964, 2.549, 11.441], [6.993, 0.261, 7.223], [0.415, 7.922, 15.055], [2.146, 0.446, 13.224], [1.627, 2.932, 8.172], [8.802, 3.104, 6.651], [10.312, 9.609, 10.004], [5.395, 8.51, 7.156], [6.852, 3.969, 9.077], [9.824, 0.975, 11.808], [3.526, 6.296, 10.511], [9.749, 0.4, 6.642], [2.838, 5.842, 6.298], [1.728, 3.61, 9.645], [7.631, 6.322, 10.748], [6.057, 6.085, 10.684], [6.639, 9.308, 7.892], [1.596, 1.596, 5.952], [9.153, 4.844, 13.109], [2.412, 4.269, 6.012], [5.016, 8.35, 11.309], [6.738, 1.568, 10.079], [9.667, 7.594, 5.649], [8.064, 9.692, 5.133], [2.368, 6.517, 9.414], [0.899, 9.18, 8.894], [7.376, 5.182, 8.143], [8.215, 6.114, 9.237], [2.303, 1.987, 12.672], [1.368, 5.216, 9.7], [5.188, 6.602, 20.839], [4.857, 8.352, 22.65], [3.709, 10.102, 22.224], [7.666, 4.852, 22.603], [5.483, 4.125, 14.999], [10.11, 8.355, 22.647], [7.709, 10.106, 20.644], [6.298, 10.146, 17.39], [1.045, 1.352, 21.117], [8.315, 5.415, 11.843], [6.302, 4.851, 21.125], [9.157, 8.314, 18.806], [3.712, 3.102, 22.221], [2.414, 4.858, 22.6], [0.507, 5.014, 15.438], [7.715, 6.596, 20.642], [4.035, 3.042, 17.114], [7.872, 9.871, 18.617], [5.185, 3.102, 20.831], [5.183, 10.105, 20.839], [10.436, 6.606, 20.834], [2.413, 1.352, 22.59], [10.11, 4.858, 22.65], [2.468, 10.231, 18.398], [1.359, 8.472, 18.972], [8.965, 6.602, 22.227], [6.3, 1.354, 21.128], [10.108, 1.348, 22.645], [8.963, 3.103, 22.232], [8.917, 1.259, 18.424], [2.46, 3.106, 20.637], [9.974, 1.276, 16.717], [2.531, 3.018, 18.499], [7.715, 3.103, 20.646], [3.784, 1.269, 18.86], [10.436, 3.106, 20.842], [1.289, 1.411, 18.979], [7.004, 2.813, 14.676], [10.429, 10.102, 20.829], [7.668, 8.352, 22.596], [7.215, 9.944, 15.39], [2.46, 10.099, 20.636], [2.464, 6.602, 20.637], [10.429, 4.911, 17.458], [7.802, 6.607, 18.503], [4.854, 1.357, 22.649], [5.266, 4.73, 17.072], [3.712, 6.601, 22.225], [2.742, 3.785, 14.812], [5.22, 1.442, 17.446], [2.8, 6.83, 18.547], [6.516, 6.417, 16.937], [1.248, 4.663, 18.976], [6.509, 4.672, 18.894], [1.05, 4.856, 21.122], [4.305, 6.149, 15.85], [2.416, 8.354, 22.594], [5.718, 1.008, 15.218], [9.282, 6.548, 17.066], [8.963, 10.102, 22.226], [7.666, 1.356, 22.604], [10.514, 8.266, 17.267], [6.643, 8.256, 19.062], [4.856, 4.848, 22.644], [1.049, 8.356, 21.119], [6.298, 8.354, 21.125], [8.848, 9.68, 16.681], [3.794, 5.132, 18.437], [8.948, 4.793, 18.92], [6.54, 1.608, 19.044], [0.863, 10.2, 17.077], [5.546, 8.629, 15.689], [3.873, 5.087, 14.137], [7.901, 3.126, 18.531], [4.833, 9.212, 16.993], [0.275, 9.178, 14.074], [6.682, 3.017, 16.959], [8.214, 4.342, 14.305], [3.845, 8.468, 18.057], [9.215, 3.245, 17.068], [8.406, 1.321, 15.361], [1.163, 2.925, 16.804], [10.058, 3.547, 12.704], [4.747, 6.413, 12.974], [2.249, 6.257, 13.927], [8.569, 8.448, 12.761], [4.288, 0.235, 15.097], [5.521, 7.139, 15.953], [7.877, 8.795, 14.018], [1.476, 3.769, 15.525], [3.843, 0.011, 16.635]]}, "run_times": ["melt and quench of 2 cells with the learned potential PET-MAD, 64 runs (163 atoms): 3,108 to 7,064 s each on 4 vCPUs (AMD EPYC).", "r²SCAN relaxation, 128 runs (163 atoms): 104 to 1,560 s each on 16 vCPUs (AMD EPYC, Intel Xeon).", "HSE06 single point, 4 runs (163 atoms): 369 to 661 s each on 16 vCPUs (AMD EPYC, Intel Xeon)."]}